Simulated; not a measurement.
{"property": "XPS core-level shifts at a defect", "host": "monoclinic ZrO₂", "formula": "ZrO2", "space_group": "P2_1/c", "defect": "Cl on a site of O next to F on a site of O", "symbol": "Cl_O–F_O(+2)", "charge": 2, "series": ["Core-level shifts of Cl in monoclinic ZrO₂", "Core-level shifts of F in monoclinic ZrO₂", "Core-level shifts of the host's atoms around a guest on a site of O next to F on a site of O in monoclinic ZrO₂"], "method": "Every value is calculated by DFT, and not measured, in the plane-wave PAW program VASP 6.6.1. The cell has 144 sites, on a lattice from r²SCAN in our DFT code, with one mean-value k-point, a cutoff of 410 eV and the PAW files Cl_GW, F, O and Zr_sv. The start is the lowest state of this charge in an earlier search of many sites, shapes and spins, in r²SCAN and HSE06. Its relaxation is in the meta-GGA r²SCAN, as a closed shell. That state's bonds, charges and core levels are used to choose at most three atoms, within 5.5 Å of the defect. On that structure, r²SCAN, the screened hybrid HSE06 and the GGA PBEsol give each one's binding energy as the difference of two total energies (ΔSCF), without and with a whole core hole. Its electron leaves the cell, the valence electrons relax, and the atoms and the other core electrons are held. The hole has no spin, and there is no spin–orbit coupling. Such an energy holds a constant of the PAW file, so only its shift is given, from a reference in the same supercell. Our own code aligns each cell with the perfect one by its far atoms' core levels, and takes out the potential of a charged defect's images, as Kumagai and Oba's point charges (Phys. Rev. B 89, 195205) in the crystal's calculated static permittivity. Bader charges are from critic2, with the smooth valence density summed in the whole density's basins, so they can differ from all-electron ones. The warm-ups start from neutral atoms' density, which in a charged cell draws a harmless warning from VASP's mixer (BRMIX).", "definitions": "A positive shift is to a higher binding energy. It's that between two peaks of one sample, with one Fermi level, in the limit of few defects. A defect that moves the Fermi level also moves all the peaks together, which isn't counted. A charged defect's own potential is counted, with no screening by free carriers or by a nearby defect of the other sign. The initial-state part is from the Kohn–Sham core level in the ground state, and the screening part is the rest, which is negative where the electrons screen the hole better than at the reference. The final state is the one that an SCF with a closed shell reached, and there are no satellites, widths or intensities. Few atoms lie beside a dilute defect, so a shift doesn't show that its peak could be seen. A small v is a vacancy.", "lab_check": "This method missed its lab check, whose mark was a mean miss of 25%. On 36 shifts of a host's atom with one or two known bonds changed, r²SCAN's mean miss was 0.63 eV, or 56% of the measured shifts' mean size (59% in HSE06 and 52% in PBEsol). Of the 34 that were measured at 0.3 eV or more, it gave 33 the right sign and 1 almost no shift, but it gave the smaller shift of Si–H in silicon the wrong sign. All are lines of O, C, Si, Ge or As, so no metal's line was checked, and none was measured at a lone defect in a bulk crystal. They are of the same bond at a surface, at an interface or in a film, where its strain, screening and charge differ. Our shift was too large in 13 of the 14 where our defect was charged (mostly O–H), and too small in 15 of the 22 where it was neutral. On 6 shifts between two forms of a guest, mostly in heavily doped or implanted samples, r²SCAN's mean miss was 2.55 eV (89%), with every sign right. Most of that miss is from two shifts in SiO₂ between forms of opposite charge, which it made about 2.5 times too large.", "known_error": "In our tests in r²SCAN, a cell about twice as large moved 35 shifts at 16 charged defects by a mean 0.02 eV (1.5% of their mean size) and at most 0.08, and 12 shifts at 6 neutral ones by a mean 0.04 eV (6%) and at most 0.15, at a deep defect in silicon. A cutoff of 600 eV with harder PAW files for the light elements moved 20 shifts by a mean 0.01 eV (0.7%). Like atoms' core levels in the perfect cells differ by up to 0.04 eV, and mostly by under 0.01, so a shift of under 0.1 eV means little. Searching 61 defects again, with three times the random moves, found a lower state at 7 of their 183 stable charges (4%).", "notes": ["A list of an atom's neighbours stops at twelve or fourteen, and may skip mere contacts, so more atoms can lie within its range of lengths."], "lines": [{"line": "Cl 2p", "atom": "Cl1", "which": "the defect's own Cl", "neighbours_in_r²SCAN": "5 Zr at 2.44 to 3.29 Å, 8 O at 2.64 to 3.03 Å and 1 F at 2.71 Å", "Bader_charge_in_r²SCAN_e": -0.68, "against": "the line of Cl_O(+1) in the same crystal", "shift_eV": {"r²SCAN": 0.19, "HSE06": 0.2, "PBEsol": 0.18}, "agreement_between_methods": "The three methods agree on the sign. They span 0.02 eV, or 11% of their mean size.", "parts_in_r²SCAN_eV": {"initial_state": 0.17, "screening": 0.02}, "alignment_and_images_included_in_r²SCAN_eV": 0.15, "reference_sites_in_r²SCAN": [{"neighbours": "5 Zr at 2.43 to 3.29 Å and 9 O at 2.64 to 3.04 Å", "Bader_charge_e": -0.68}]}, {"line": "F 1s", "atom": "F2", "which": "the defect's own F", "neighbours_in_r²SCAN": "3 Zr at 2.16 to 2.43 Å, 4 O at 2.54 to 2.63 Å and 1 Cl at 2.71 Å", "Bader_charge_in_r²SCAN_e": -0.81, "against": "the line of F_O(+1) in the same crystal", "shift_eV": {"r²SCAN": -0.12, "HSE06": -0.12, "PBEsol": -0.12}, "agreement_between_methods": "The three methods agree on the sign. They span 0.00 eV, or 0% of their mean size.", "parts_in_r²SCAN_eV": {"initial_state": -0.05, "screening": -0.07}, "alignment_and_images_included_in_r²SCAN_eV": 0.21, "reference_sites_in_r²SCAN": [{"neighbours": "3 Zr at 2.17 to 2.30 Å and 6 O at 2.50 to 2.80 Å", "Bader_charge_e": -0.8}]}, {"line": "Zr 3d", "atom": "Zr5", "which": "the Zr whose bonds the defect changes most, or one of several such, which is on or near a site of its own, 2.4 Å from the nearest part of the defect", "neighbours_in_r²SCAN": "5 O at 2.01 to 2.27 Å, 1 F at 2.43 Å and 1 Cl at 2.44 Å", "Bader_charge_in_r²SCAN_e": 2.6, "against": "the line of Zr in the perfect crystal", "shift_eV": {"r²SCAN": 0.51, "HSE06": 0.55, "PBEsol": 0.48}, "agreement_between_methods": "The three methods agree on the sign. They span 0.07 eV, or 14% of their mean size.", "parts_in_r²SCAN_eV": {"initial_state": 0.54, "screening": -0.03}, "alignment_and_images_included_in_r²SCAN_eV": 0.37, "reference_sites_in_r²SCAN": [{"neighbours": "7 O at 2.05 to 2.27 Å", "Bader_charge_e": 2.66}]}], "structure_in_r²SCAN": {"shape": "One Cl lies 0.75 Å from a 3-fold site of O, with 3 Zr at 2.44 to 2.71 Å, 8 O at 2.64 to 3.03 Å and 1 F at 2.71 Å. One F lies 0.39 Å from a 3-fold site of O, with 3 Zr at 2.16 to 2.43 Å, 4 O at 2.54 to 2.63 Å and 1 Cl at 2.71 Å. Those two atoms are 2.71 Å apart. The site of O that holds Cl is of kind 2 of 2, which has 3 Zr at 2.05 to 2.16 Å in the perfect crystal. The site of O that holds F is of kind 2 of 2, which has 3 Zr at 2.05 to 2.16 Å in the perfect crystal.", "largest_force_eV_per_Å": 0.02, "triplet_above_the_closed_shell_at_this_structure_and_k_point_eV": 4.22, "nearest_and_most_shifted_atoms": {"columns": "atom, x, y and z (Å from the defect's middle), Bader charge (e), and initial-state shift (eV; Cl 2p, F 1s, O 1s and Zr 3d) from its own site in the perfect crystal, or for one of the defect's own atoms from its reference", "rows": ["Cl1 -0.173 -0.715 1.137 -0.68 +0.17", "F2 0.174 0.716 -1.137 -0.81 -0.05", "Zr3 -1.787 1.630 -1.174 +2.67 +0.64", "Zr4 1.291 -1.110 -1.609 +2.68 +0.64", "Zr5 0.983 1.430 1.037 +2.60 +0.54", "Zr6 -2.423 -1.607 1.478 +2.60 +0.38", "O7 2.343 0.068 0.021 -1.35 +0.36", "O8 -0.890 2.160 0.747 -1.30 +0.58", "O9 -0.545 3.128 -1.832 -1.29 +0.32", "O10 0.497 -0.413 -3.490 -1.29 +0.25", "O11 -1.116 -3.160 0.853 -1.29 +0.21", "O12 1.855 0.145 2.696 -1.36 +0.42", "Zr13 0.389 -1.106 3.762 +2.64 +0.55", "O14 1.448 -2.618 2.500 -1.35 +0.30", "O15 1.920 2.763 -0.183 -1.33 +0.70", "O16 -1.408 -2.092 3.348 -1.30 +0.35", "O17 1.521 2.711 2.483 -1.33 +0.63", "O18 -3.822 -2.675 2.519 -1.33 +0.52"]}, "references": {"Cl_O(+1)": "One Cl lies 0.68 Å from a 3-fold site of O, with 3 Zr at 2.43 to 2.63 Å and 9 O at 2.64 to 3.04 Å. The site of O that holds Cl is of kind 2 of 2, which has 3 Zr at 2.05 to 2.16 Å in the perfect crystal.", "F_O(+1)": "One F lies on a 3-fold site of O, with 3 Zr at 2.17 to 2.30 Å and 6 O at 2.50 to 2.80 Å. The site of O that holds F is of kind 2 of 2, which has 3 Zr at 2.05 to 2.16 Å in the perfect crystal."}, "primitive_cell_Å": ["5.1534 0.0000 -0.0098", "0.0000 5.2249 0.0000", "-0.8617 0.0000 5.2606"], "supercell_matrix": [[-1, -2, -1], [1, -2, 1], [-2, 1, 1]], "nearest_image_Å": 12.5}, "run_times": ["r²SCAN relaxation in VASP, with core levels and a triplet's single point, 3 runs (144 atoms): 848 to 2,804 s each on 16 vCPUs (AMD EPYC).", "r²SCAN relaxation of the perfect cell in VASP, with core levels and Bader charges (144 atoms): 405 s on 16 vCPUs (AMD EPYC).", "r²SCAN single point in VASP, and its Bader charges in critic2, 4 runs (144 atoms): 232 to 341 s each on 16 vCPUs (AMD EPYC).", "r²SCAN single points without a core hole and with each, in VASP, from a semilocal warm-up, 5 runs (144 atoms): 260 to 874 s each on 16 vCPUs (AMD EPYC, Intel Xeon).", "HSE06 single point without a core hole, in VASP, from a semilocal warm-up, 4 runs (144 atoms): 642 to 1,397 s each on 16 vCPUs (AMD EPYC, Intel Xeon).", "HSE06 single point with a core hole, in VASP, from a semilocal warm-up, 8 runs (144 atoms): 846 to 1,559 s each on 16 vCPUs (AMD EPYC).", "PBEsol single points without a core hole and with each, in VASP, from a semilocal warm-up, 5 runs (144 atoms): 167 to 586 s each on 16 vCPUs (AMD EPYC).", "PBEsol single point without a core hole, in VASP, from a semilocal warm-up (144 atoms): 140 s on 16 vCPUs (AMD EPYC)."]}